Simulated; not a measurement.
{"formula": "YCuZnAl", "space_group": "F-43m", "property": "Bader charges", "method": {"name": "r²SCAN, with Bader's analysis of the density", "program": "our DFT code", "known_error": "In our tests on over 100 crystals, our DFT code's and VASP's mean charges of an element differed by 0.01 e in the median, and by about 0.3 e at most, in perchlorates, where our DFT code's match a calculation with all the electrons."}, "notes": ["A Bader charge is not an oxidation state: in a salt it's usually smaller, and in an alloy it also counts how the atoms share the space.", "Our own script averages the atoms' charges, and gives any maximum of the density on a bond between two like atoms of a non-metal or metalloid to those atoms.", "Electrons between the atoms, as in an electride, count as an atom's unless the density has a maximum there."], "structure": {"cell": {"a": 6.501}, "sites": [["Y", "4a", 0, 0, 0], ["Cu", "4c", 0.25, 0.25, 0.25], ["Zn", "4d", 0.75, 0.75, 0.75], ["Al", "4b", 0.5, 0.5, 0.5]], "relaxed_in": "r²SCAN", "starting_structure": "a calculated one from the Open Quantum Materials Database"}, "values": {"mean_charges_e": {"Y": 1.5, "Cu": -1.0, "Zn": -0.87, "Al": 0.37}, "mean_basin_volumes_Å3": {"Y": 14.7, "Cu": 19.0, "Zn": 19.4, "Al": 15.7}}, "ground_state": {"method": "r²SCAN", "program": "our DFT code", "energy_above_hull_meV_per_atom": 98, "magnetic_order": "none"}, "run_times": {"this_property": ["Our DFT code, r²SCAN single point with Bader charges (4 atoms, 15×15×15 k-mesh): 18 s on 4 vCPUs (Intel Xeon)."]}}